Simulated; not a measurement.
{"material": "amorphous Ti₆₀Si₂₀La₁₄Hf₆ oxide", "family": "amorphous high-κ oxides", "design": {"base": "Ti", "second": "Hf", "second_percent": 6, "third": "Si", "third_percent": 20, "fourth": "La", "fourth_percent": 14, "nitrogen": 0}, "nominal_atomic_percent": {"Hf": 2.05, "La": 4.78, "O": 65.87, "Si": 6.83, "Ti": 20.48}, "method": "One cell of this glass, which learned potentials quenched from the melt and DFT then relaxed. One cell's values scatter about the glass's. Springs kept the hot anions from pairing. So fast a quench leaves more disorder than a real glass has, and the composition may really crystallise or unmix. VASP then calculated the cells in r²SCAN+rVV10 at one k-point, without spin. A cell counts as relaxed if no force is over 0.15 eV/Å. A learned potential proposes how the ions follow a strain or a field, and directions in which it slides are pinned. That can leave one cell's modulus a fifth too high. The moduli are Voigt's averages, an upper bound. Neighbours are counted within 1.32 times the cation's usual distance to its three nearest anions, and their means are over the cations. The mean bond length averages each kind of bond's median. The formation energy is from the elements' crystals and molecules, whose runs had their own cutoff and k-meshes, with no correction. The electrons' responses are plain r²SCAN's. The spectrum is of independent electrons on a finer mesh, with the empty bands raised by HSE06's shift. Tauc's line is fitted where α is 30,000 to 200,000 per cm, and no gap is given where it ends well below the cells' lowest transitions. The index is at 633 nm, from ε∞ in a finite field, with that spectrum's dispersion.", "check_against_measurements": {"summary": "Against measurements on dense films and bulk glasses of oxides and oxynitrides, this method's mean error, and its root-mean-square error in a change, were: density 1% low and 5% (45 cases); Young's modulus 18% low and 21% (29 cases); index 1% high and 3% (34 cases); dielectric constant κ 3% low and 37% (76 cases); Tauc gap 13% low and 23% (31 cases, and 1 with no value). Over amorphous materials of all sorts, they were 1% high and 2% for 50 bond lengths, and 1% high and 13% for 53 coordination numbers. No formation energy or thermal conductivity was compared.", "properties": {"density": {"bar": "met", "least_change_taken_as_resolved": "12%"}, "Young's modulus": {"bar": "missed, with an error in a change of 21% (23% among films), against a bar of 11% and 64% for predicting no change", "least_change_taken_as_resolved": "26%"}, "refractive index": {"bar": "missed, with an error in a change of 4.1% among films, against a bar of 3.5% and 19% for predicting no change", "least_change_taken_as_resolved": "7%"}, "dielectric constant κ": {"bar": "missed, with an error in a change of 37% (45% among films), against a bar of 15% and 90% for predicting no change", "least_change_taken_as_resolved": "57%"}, "Tauc gap": {"bar": "missed, with an error in a change of 23%, against a bar of 9% and 39% for predicting no change", "least_change_taken_as_resolved": "26%"}, "mean bond length": {"bar": "missed, with an error in a change of 2.7% among films, against a bar of 2% and 22% for predicting no change", "least_change_taken_as_resolved": "4%"}, "mean coordination number": {"bar": "missed, with an error in a change of 13% (15% among films), against a bar of 10% and 69% for predicting no change", "least_change_taken_as_resolved": "17%"}}}, "atoms_in_the_cell": {"Hf": 2, "La": 6, "O": 65, "Si": 6, "Ti": 20}, "density_g_per_cm3": 4.423, "youngs_modulus_gpa": 90.374, "mean_coordination": 5.471, "mean_bond_length_angstrom": 2.035, "formation_energy_ev_per_atom": -3.37, "static_dielectric_constant": 19.544, "refractive_index": 2.108, "tauc_gap_ev": 4.254, "bulk_modulus_gpa": 95.478, "shear_modulus_gpa": 33.665, "electronic_dielectric_constant": 4.248, "hse06_gap_between_levels_at_gamma_ev": 4.408, "failures": [], "structure_from_the_learned_potential": {"cubic_cell_side_angstrom": 10.795, "positions_angstrom": {"Hf": [[6.6, 6.317, 4.226], [5.565, 2.957, 5.588]], "La": [[2.471, 1.407, 2.009], [3.364, 0.183, 5.498], [6.193, 10.412, 7.95], [8.19, 6.9, 7.482], [9.583, 3.336, 5.877], [4.049, 4.444, 8.892]], "O": [[10.123, 8.807, 7.591], [0.4, 5.479, 1.505], [1.617, 3.464, 2.745], [9.643, 10.723, 10.702], [3.97, 6.215, 10.481], [6.127, 7.206, 0.516], [8.125, 7.72, 4.426], [5.748, 4.828, 1.422], [4.267, 2.452, 3.951], [1.46, 0.827, 4.065], [3.741, 3.684, 6.49], [9.913, 7.486, 2.681], [8.321, 5.417, 5.278], [9.056, 6.355, 0.283], [4.511, 0.776, 9.783], [0.311, 2.409, 0.882], [1.299, 9.307, 9.294], [1.824, 0.445, 10.664], [1.864, 8.113, 7.034], [6.192, 6.888, 6.145], [7.146, 5.3, 9.384], [3.706, 6.946, 5.491], [1.073, 3.011, 6.081], [0.415, 6.832, 8.849], [5.89, 10.208, 0.905], [6.729, 9.698, 3.437], [7.77, 5.963, 2.561], [0.012, 1.589, 8.797], [8.656, 3.594, 1.749], [6.524, 3.756, 7.289], [10.506, 4.845, 3.773], [0.261, 8.058, 0.464], [3.621, 8.188, 1.523], [7.765, 9.272, 6.436], [5.401, 7.388, 3.023], [2.169, 9.069, 4.622], [9.951, 0.958, 5.711], [5.961, 3.039, 9.758], [2.756, 0.322, 7.707], [0.366, 4.315, 9.66], [4.189, 9.093, 9.423], [8.534, 0.434, 7.738], [5.672, 4.536, 4.155], [9.982, 2.367, 3.487], [8.487, 2.957, 8.922], [10.789, 6.994, 5.456], [4.507, 6.76, 8.017], [3.494, 5.16, 2.457], [7.379, 2.519, 4.5], [9.894, 5.079, 7.472], [4.734, 9.132, 6.559], [6.957, 1.543, 1.646], [5.388, 1.147, 6.302], [4.507, 2.447, 1.295], [2.699, 2.92, 9.808], [9.862, 9.628, 4.53], [1.85, 5.011, 7.615], [2.047, 5.207, 5.007], [1.803, 7.116, 3.243], [8.226, 8.957, 1.4], [1.112, 9.971, 1.992], [7.326, 0.698, 10.071], [6.703, 8.199, 8.81], [3.845, 10.197, 3.032], [8.902, 0.3, 2.651]], "Si": [[10.292, 6.848, 1.21], [0.396, 5.281, 8.388], [0.76, 8.259, 8.172], [7.107, 3.777, 8.83], [2.184, 4.116, 6.229], [4.742, 7.523, 6.571]], "Ti": [[5.325, 9.266, 2.377], [4.512, 6.448, 1.406], [4.724, 3.78, 2.678], [5.651, 1.558, 0.102], [5.166, 7.627, 9.585], [10.51, 0.574, 4.039], [9.31, 10.016, 6.414], [2.962, 10.533, 9.293], [9.072, 1.22, 9.211], [0.462, 9.853, 0.188], [8.505, 9.069, 3.245], [0.974, 2.619, 9.959], [7.373, 5.823, 0.847], [1.646, 5.195, 3.189], [2.359, 8.834, 2.762], [7.836, 10.643, 0.96], [9.601, 6.41, 4.278], [8.126, 2.151, 2.902], [1.912, 7.378, 5.318], [10.438, 3.679, 2.07]]}}, "structure_relaxed_by_dft": {"cubic_cell_side_angstrom": 10.801, "positions_angstrom": {"Hf": [[6.606, 6.316, 4.22], [5.556, 2.962, 5.583]], "La": [[2.481, 1.414, 2.016], [3.376, 0.179, 5.498], [6.186, 10.423, 7.951], [8.205, 6.908, 7.481], [9.574, 3.349, 5.88], [4.05, 4.431, 8.884]], "O": [[10.136, 8.806, 7.582], [0.396, 5.482, 1.504], [1.623, 3.474, 2.741], [9.65, 10.719, 10.718], [3.99, 6.205, 10.479], [6.126, 7.211, 0.514], [8.126, 7.727, 4.407], [5.752, 4.826, 1.432], [4.279, 2.445, 3.961], [1.463, 0.831, 4.084], [3.732, 3.697, 6.483], [9.918, 7.494, 2.679], [8.321, 5.436, 5.276], [9.059, 6.371, 0.277], [4.518, 0.773, 9.797], [0.303, 2.406, 0.89], [1.297, 9.325, 9.29], [1.832, 0.441, 10.684], [1.877, 8.098, 7.04], [6.206, 6.903, 6.135], [7.149, 5.296, 9.402], [3.717, 6.941, 5.476], [1.053, 3.026, 6.079], [0.413, 6.839, 8.862], [5.888, 10.22, 0.902], [6.755, 9.729, 3.414], [7.77, 5.971, 2.549], [0.017, 1.564, 8.822], [8.66, 3.591, 1.779], [6.503, 3.764, 7.302], [10.509, 4.86, 3.769], [0.279, 8.068, 0.472], [3.612, 8.19, 1.518], [7.77, 9.263, 6.423], [5.414, 7.408, 3.017], [2.169, 9.066, 4.619], [9.922, 0.956, 5.711], [5.965, 3.034, 9.777], [2.786, 0.344, 7.719], [0.349, 4.307, 9.671], [4.194, 9.096, 9.416], [8.535, 0.41, 7.755], [5.681, 4.535, 4.154], [10.001, 2.374, 3.496], [8.485, 2.939, 8.905], [10.796, 7.003, 5.458], [4.514, 6.758, 8.015], [3.495, 5.181, 2.445], [7.392, 2.513, 4.52], [9.894, 5.082, 7.479], [4.736, 9.133, 6.561], [6.962, 1.534, 1.668], [5.384, 1.156, 6.311], [4.52, 2.437, 1.317], [2.7, 2.921, 9.844], [9.884, 9.627, 4.535], [1.842, 5.01, 7.625], [2.028, 5.224, 5.007], [1.805, 7.119, 3.24], [8.231, 8.957, 1.396], [1.11, 9.995, 1.999], [7.336, 0.705, 10.094], [6.703, 8.199, 8.807], [3.842, 10.201, 3.027], [8.928, 0.303, 2.659]], "Si": [[10.299, 6.858, 1.203], [0.388, 5.284, 8.403], [0.765, 8.263, 8.175], [7.107, 3.772, 8.839], [2.171, 4.131, 6.229], [4.748, 7.52, 6.566]], "Ti": [[5.336, 9.282, 2.387], [4.494, 6.473, 1.405], [4.73, 3.793, 2.67], [5.66, 1.548, 0.112], [5.17, 7.626, 9.58], [10.517, 0.576, 4.048], [9.308, 10.022, 6.413], [2.974, 10.545, 9.306], [9.082, 1.205, 9.222], [0.468, 9.867, 0.188], [8.538, 9.067, 3.243], [0.973, 2.617, 9.976], [7.372, 5.833, 0.83], [1.64, 5.208, 3.179], [2.353, 8.847, 2.764], [7.837, 10.648, 0.978], [9.612, 6.418, 4.284], [8.135, 2.142, 2.918], [1.917, 7.371, 5.321], [10.447, 3.678, 2.078]]}}, "run_times": ["melt and quench on the learned potential PET-MAD-S 1.6 (with VASP's single points, to correct its pressure), 6 runs (97 to 102 atoms): 6,347 to 7,503 s each on 4 vCPUs (AMD EPYC).", "r²SCAN+rVV10 relaxation in VASP, 6 runs (97 to 102 atoms): 569 to 1,776 s each on 16 vCPUs (AMD EPYC).", "r²SCAN response to a field in VASP, 4 runs (97 to 100 atoms): 1,745 to 3,511 s each on 16 vCPUs (AMD EPYC).", "r²SCAN+rVV10 force constants in VASP, 4 runs (97 to 100 atoms): 994 to 1,050 s each on 16 vCPUs (AMD EPYC).", "r²SCAN+rVV10 elastic constants in VASP, 6 runs (97 to 102 atoms): 1,109 to 2,032 s each on 16 vCPUs (AMD EPYC, Intel Xeon).", "HSE06 levels in VASP, 4 runs (97 to 100 atoms): 241 to 366 s each on 16 vCPUs (AMD EPYC, Intel Xeon).", "r²SCAN optical spectrum in VASP, 4 runs (97 to 100 atoms): 533 to 1,263 s each on 16 vCPUs (AMD EPYC, Intel Xeon)."]}